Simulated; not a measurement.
{"formula": "La2Co15Cu2", "space_group": "R-3m", "property": "plasma frequency and Fermi velocity", "method": {"name": "r²SCAN", "program": "The DFT code and BoltzTraP2 26.3.1", "known_error": "In our tests on 28 metals, its plasma frequencies missed the measured ones by 13% in the median and were mostly too high, most of all in the magnets Fe and FeSn, at 1.7 and 2.6 times the measured."}, "notes": ["BoltzTraP2 interpolated the bands from 672 irreducible k-points. The sums over the Fermi surface are at 300 K, without spin–orbit coupling. The plasma frequency is Drude's, unscreened. All electrons are taken to have one mean free path λ, which isn't calculated. Correlations that make electrons heavier are left out.", "These are the figures of the magnetic order that is given, and can change much with that order.", "The remaining notes are on the crystal's structure and ground state.", "r²SCAN puts the magnetic metals Cr, Fe and Co too low in energy beside many of their compounds, so one that has been made can seem unstable, most of all where that element is among its competing phases.", "r²SCAN can give a metal moments that are too large, or that the real one lacks, and can choose the wrong order."], "structure": {"cell": {"a": 8.495, "c": 12.212}, "sites": [["La", "6c", 0, 0, 0.3375], ["Co", "9d", 0.5, 0, 0.5], ["Co", "18f", 0.2792, 0, 0], ["Co", "18h", 0.1662, 0.8338, 0.1726], ["Cu", "6c", 0, 0, 0.0974]], "relaxed_in": "r²SCAN", "starting_structure": "a calculated one from the Alexandria database"}, "values": {"plasma_frequency_eV": 3.1, "rms_fermi_velocity_1e5_m_per_s": 2.6, "resistivity_times_mean_free_path_1e-16_ohm_m2": 18.5, "lowest_plasma_frequency_eV": 3.05, "highest_plasma_frequency_eV": 3.13, "resistivity_times_mean_free_path_along_best_axis_1e-16_ohm_m2": 18.1, "resistivity_times_mean_free_path_along_worst_axis_1e-16_ohm_m2": 19.4, "spin_polarisation_of_current_percent": 68}, "ground_state": {"method": "r²SCAN", "program": "dft", "energy_above_hull_meV_per_atom": 55, "magnetic_order": "ferromagnetic"}, "notes_on_the_results": {"notes": ["The plasma frequency is 3.13 eV in the ab plane and 3.05 along c, with a root mean square of 3.10.", "The resistivity times λ is 18.1 × 10⁻¹⁶ Ω m² in the ab plane and 19.4 along c, with a harmonic mean of 18.5.", "The mean plasma frequency is 2.84 eV for the majority spin and 1.24 eV for the minority spin, which add in squares. In these sums the two spins have 0.16 and 0.57 states per eV and atom, with root-mean-square velocities of 5.13 and 1.18 × 10⁵ m/s. With one relaxation time, the current's spin polarisation is 68%, in favour of the majority spin."]}, "run_times": {"this_property": ["r²SCAN single point with band energies, 13 runs (19 atoms, 400 k-points, spin-polarised): from 42 s (bands at 160 k-points) to 2.4 min (bands at 224 k-points) on 16 vCPUs, summing to 21 min.", "BoltzTraP2, band interpolation and Boltzmann transport, 4 runs (19 atoms): from 8 s (22 bands, 50 irreducible k-points) to 16 s (23 bands, 672 irreducible k-points) on 4 vCPUs (AMD EPYC), summing to 47 s.", "Together these used 5.6 vCPU-hours."]}}